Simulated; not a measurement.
{"material": "amorphous SiO₂/largely crystalline HfO₂ with an oxide layer of 75% C and 25% Ag", "family": "dipole layers between amorphous silica and largely crystalline hafnia", "design": {"dopant": "C", "codopant": "Ag", "share": 25}, "added_cations_1e14_per_cm2": {"Ag": 1.81, "C": 5.44}, "method": "Learned potentials made this structure. NEP89 quenched the two films, and PET-MAD relaxed them, and then, with every mass set to 25 u, melted the middle of the stack at 5000 K, held it at 3200 K for 4.5 ps, cooled it to 1400 K in 9 ps and then to 100 K, and relaxed it. r²SCAN at 500 eV (PAW, Γ point, dipole correction) then relaxed it for up to 12 steps, towards 0.12 eV/Å. Atoms tagged 0 stayed where the potentials put them, and those tagged 2 moved as one body. The undoped stacks' and crystalline oxides' values were calculated beforehand in the DFT code, with the same PAW files. A threshold shift is the vacuum step of a blank, which is the same stack with a layer of HfO₂, less this stack's. In trials with C alone, no chain of bonds joined the silica to the hafnia in 12 of 16 cells. The shift of such a cell is that of two separate faces with the oxide between them, and not of a bonded gate stack. About half of the carbon was free CO₂.", "check_against_measurements": "This method missed its check: for six elements, differences between mean shifts were 0.32 V off, where 0.25 was allowed and predicting no change gives 0.44. That supports a large change's direction, and not its size. The other quantities are unchecked. No measured shift was compared for Ag. No measured shift was compared for C.", "limits": "There is no silicon channel, gate metal or fixed charge, and the layer was put at the interface by hand. The potentials have no explicit long-range electrostatics. PET-MAD's energies favour large dipoles more than r²SCAN's do, so it probably exaggerates differences between layers. The slab's free faces can set its gap. The melt's height is fixed by an assumed volume for each oxide, which the added thickness mostly repeats.", "note": "This is one small glass. Its step scatters from glass to glass by 0.6 to 1.2 V, depending on the layer, so only the mean of many is a prediction. A state's shares are as the DFT code divides it among the atoms, and another division would give other shares.", "zero_of_the_shifts": "The blank only adds HfO₂ to HfO₂, which should shift nothing, yet its vacuum step lies 0.26 ± 0.05 V from that of the stack with no layer, for an unknown cause. So the zero of these shifts is unsure by about that much, and those from the blank were mostly more negative than the measured ones.", "threshold_shift_of_all_cells_V": {"mean": -0.97, "standard_error": 0.121, "cells": 117, "mean_from_the_stack_with_no_layer": -0.696}, "r2SCAN": {"vacuum_step_hafnia_less_silica_eV": -2.059, "slab_gap_eV": 2.068, "highest_filled_state_shares": {"O": 0.93, "Si": 0.07, "Hf": 0.0, "C": 0.0, "Ag": 0.0}, "lowest_empty_state_shares": {"O": 0.42, "Si": 0.0, "Hf": 0.16, "C": 0.04, "Ag": 0.38}, "threshold_shift_V": 0.792, "largest_force_left_eV_per_angstrom": 0.158, "dopants": {"Ag": {"effective_coordination_number": 4.46, "oxygen_bond_angstrom": 2.492, "share_of_its_oxygens_on_Si": 0.22, "share_of_its_oxygens_on_Hf": 0.56}, "C": {"effective_coordination_number": 2.3, "oxygen_bond_angstrom": 1.215, "share_of_its_oxygens_on_Si": 0.14, "share_of_its_oxygens_on_Hf": 0.5}}, "Si_O_Si_bridges": 46, "oxygens_on_one_Si": 5, "O_O_bonds": 1}, "structure_from_the_learned_potentials": {"cell_angstrom": [10.5, 10.5, 30.0], "elements": "O O Si O O O O O O Si Si O Si Si Si O O O Si O O O Si O O O Si Si O O Si O O O Si O Si O O Si O O O O O Si O Si O Si Si O O Si Si Si O O O O O Si O O O O Si Si O O O O Hf O O Hf Hf O O Hf O O O Hf O O O O O O O O O Hf O O O Hf Hf O O Hf O Hf O O Hf O Hf O Hf O O O Hf O Hf Hf O O O O O Hf Hf O Hf Hf Hf Hf O O O O O O Hf O O O O Hf O O O O O O O O C O C O C C O O C C O Ag O Ag O", "tags": "011110111000001011111011111000010110111000100010011000110110111011010101211221211111222112112222112221111222212121111222221121121111112211222222111111111111111111111", "positions_angstrom": [[4.499, 5.243, 8.166], [1.857, 2.394, 9.865], [5.331, 5.241, 13.534], [8.377, 8.743, 13.756], [4.161, 8.807, 11.975], [5.368, 9.921, 7.996], [7.903, 6.259, 14.349], [8.602, 0.538, 9.995], [4.957, 6.803, 10.311], [0.792, 3.009, 8.816], [7.914, 2.068, 6.542], [8.447, 5.785, 8.675], [2.76, 0.124, 5.802], [0.438, 2.083, 6.031], [9.4, 5.199, 9.927], [2.792, 8.955, 5.388], [1.795, 5.689, 12.344], [9.231, 8.915, 11.283], [0.778, 6.871, 11.829], [8.366, 5.062, 11.184], [10.042, 9.058, 8.675], [0.823, 3.657, 5.647], [5.227, 7.653, 11.665], [6.056, 1.016, 10.021], [0.549, 0.158, 10.511], [7.604, 2.58, 11.415], [1.776, 1.718, 11.351], [3.788, 9.513, 8.189], [1.086, 4.467, 8.097], [6.609, 2.054, 5.537], [2.963, 7.455, 6.219], [5.159, 6.717, 12.979], [4.731, 3.863, 5.912], [6.41, 4.348, 12.779], [4.75, 5.271, 9.768], [4.02, 1.155, 5.383], [2.835, 4.464, 12.15], [1.637, 8.246, 11.546], [6.752, 8.171, 11.633], [8.201, 5.135, 7.218], [9.337, 1.757, 5.789], [6.716, 5.608, 6.649], [0.232, 1.165, 11.619], [8.079, 3.522, 7.246], [2.84, 0.066, 7.421], [6.01, 0.874, 8.411], [6.058, 4.367, 10.127], [5.057, 2.26, 6.069], [9.622, 5.495, 6.448], [7.423, 1.082, 10.905], [7.098, 4.094, 11.338], [3.342, 8.028, 7.696], [1.396, 0.926, 5.341], [5.08, 5.308, 6.636], [2.825, 9.389, 11.236], [9.187, 7.401, 14.29], [7.493, 1.018, 7.732], [2.705, 0.44, 11.782], [3.889, 4.524, 13.43], [1.676, 6.366, 6.236], [3.561, 4.646, 10.706], [7.934, 9.097, 12.188], [9.986, 3.66, 9.67], [4.261, 6.503, 5.838], [3.288, 9.524, 9.715], [0.007, 6.263, 10.525], [0.707, 5.04, 6.585], [9.7, 9.827, 9.959], [0.707, 1.94, 7.613], [2.149, 2.998, 12.31], [5.08, 1.998, 7.682], [7.368, 0.128, 12.247], [9.085, 4.669, 23.12], [5.665, 10.108, 20.841], [2.019, 2.674, 16.527], [3.834, 2.082, 24.225], [7.334, 2.083, 24.227], [6.138, 9.898, 17.533], [5.583, 6.031, 24.6], [1.967, 9.015, 19.343], [2.083, 10.135, 21.033], [6.092, 3.398, 17.206], [8.604, 5.944, 18.742], [7.574, 6.612, 20.512], [0.33, 8.805, 22.844], [9.086, 3.227, 24.649], [3.833, 8.804, 22.841], [5.439, 4.858, 20.871], [0.375, 2.578, 18.93], [3.838, 6.083, 22.641], [0.268, 7.766, 18.687], [8.395, 3.475, 17.148], [7.328, 8.803, 22.842], [9.078, 9.917, 23.127], [7.332, 6.085, 22.641], [9.079, 0.783, 24.599], [2.142, 4.909, 21.028], [0.251, 6.47, 20.515], [5.581, 9.921, 23.13], [7.338, 3.554, 22.833], [2.083, 3.224, 24.643], [0.236, 1.043, 20.451], [8.972, 2.324, 20.481], [5.212, 3.629, 19.286], [9.123, 4.953, 20.965], [0.334, 6.085, 22.64], [5.586, 4.671, 23.118], [5.582, 0.786, 24.606], [0.33, 7.328, 24.23], [5.554, 7.375, 20.65], [3.832, 7.329, 24.23], [3.707, 10.147, 19.045], [9.078, 8.473, 24.654], [7.333, 8.102, 19.002], [8.962, 7.655, 17.731], [2.014, 7.465, 20.712], [9.375, 3.928, 19.192], [0.332, 2.081, 24.224], [2.081, 6.029, 24.596], [3.836, 3.553, 22.831], [2.082, 0.782, 24.597], [0.33, 0.834, 22.64], [0.69, 0.903, 15.838], [7.47, 1.019, 20.609], [7.328, 7.328, 24.231], [3.721, 7.668, 18.813], [2.037, 3.615, 19.466], [2.081, 9.916, 23.125], [5.378, 8.847, 19.246], [3.79, 6.304, 20.523], [1.73, 5.605, 15.466], [9.156, 7.566, 20.985], [2.025, 2.152, 20.857], [0.663, 10.416, 18.915], [3.84, 0.834, 22.642], [2.082, 8.472, 24.652], [3.772, 1.018, 20.514], [5.621, 2.1, 20.531], [7.329, 0.834, 22.643], [0.334, 3.554, 22.829], [5.579, 8.476, 24.659], [2.086, 4.668, 23.118], [9.082, 6.031, 24.598], [5.584, 3.229, 24.645], [8.321, 9.655, 17.076], [7.631, 0.661, 18.56], [10.262, 7.006, 13.156], [7.267, 3.708, 19.006], [9.709, 7.524, 15.797], [7.206, 6.678, 16.456], [7.257, 3.515, 17.668], [0.585, 5.072, 18.991], [1.357, 1.78, 16.19], [3.669, 4.962, 18.923], [0.888, 4.879, 15.111], [6.568, 1.486, 14.838], [3.647, 2.412, 18.959], [5.926, 5.495, 15.091], [7.355, 10.229, 17.724], [7.037, 6.179, 15.345], [9.053, 10.328, 21.008], [8.274, 0.295, 14.98], [5.529, 1.849, 14.617], [2.543, 6.395, 17.39], [0.058, 4.162, 14.767]]}, "structure_after_r2SCAN": {"cell_angstrom": [10.5, 10.5, 30.0], "elements": "O O Si O O O O O O Si Si O Si Si Si O O O Si O O O Si O O O Si Si O O Si O O O Si O Si O O Si O O O O O Si O Si O Si Si O O Si Si Si O O O O O Si O O O O Si Si O O O O Hf O O Hf Hf O O Hf O O O Hf O O O O O O O O O Hf O O O Hf Hf O O Hf O Hf O O Hf O Hf O Hf O O O Hf O Hf Hf O O O O O Hf Hf O Hf Hf Hf Hf O O O O O O Hf O O O O Hf O O O O O O O O C O C O C C O O C C O Ag O Ag O", "tags": "011110111000001011111011111000010110111000100010011000110110111011010101211221211111222112112222112221111222212121111222221121121111112211222222111111111111111111111", "positions_angstrom": [[4.499, 5.243, 8.166], [1.807, 2.366, 9.892], [5.362, 5.162, 13.433], [8.414, 8.619, 13.55], [4.182, 8.742, 11.984], [5.368, 9.921, 7.996], [7.964, 6.126, 14.153], [8.717, 0.545, 9.878], [4.918, 6.714, 10.325], [0.792, 3.009, 8.816], [7.914, 2.068, 6.542], [8.447, 5.785, 8.675], [2.76, 0.124, 5.802], [0.438, 2.083, 6.031], [9.426, 5.191, 9.887], [2.792, 8.955, 5.388], [1.887, 5.628, 12.18], [9.249, 8.843, 11.057], [0.866, 6.807, 11.688], [8.421, 5.069, 11.172], [10.456, 9.214, 8.626], [0.823, 3.657, 5.647], [5.252, 7.603, 11.631], [6.128, 1.006, 10.012], [0.592, 0.189, 10.638], [7.726, 2.561, 11.338], [1.737, 1.632, 11.359], [3.788, 9.513, 8.189], [1.086, 4.467, 8.097], [6.609, 2.054, 5.537], [2.963, 7.455, 6.219], [5.278, 6.676, 12.957], [4.731, 3.863, 5.912], [6.396, 4.251, 12.648], [4.8, 5.191, 9.747], [4.02, 1.155, 5.383], [2.885, 4.36, 12.09], [1.685, 8.21, 11.487], [6.75, 8.165, 11.471], [8.201, 5.135, 7.218], [9.337, 1.757, 5.789], [6.716, 5.608, 6.649], [0.21, 1.163, 11.811], [8.079, 3.522, 7.246], [2.84, 0.066, 7.421], [6.01, 0.874, 8.411], [6.169, 4.346, 10.015], [5.057, 2.26, 6.069], [9.622, 5.495, 6.448], [7.548, 1.07, 10.81], [7.175, 4.06, 11.25], [3.342, 8.028, 7.696], [1.396, 0.926, 5.341], [5.08, 5.308, 6.636], [2.868, 9.36, 11.234], [9.229, 7.297, 14.064], [7.493, 1.018, 7.732], [2.733, 0.395, 11.813], [3.909, 4.492, 13.386], [1.676, 6.366, 6.236], [3.678, 4.456, 10.677], [7.987, 9.025, 12.007], [9.97, 3.641, 9.641], [4.261, 6.503, 5.838], [3.342, 9.542, 9.726], [0.079, 6.237, 10.387], [0.707, 5.04, 6.585], [9.842, 9.856, 9.863], [0.707, 1.94, 7.613], [2.161, 2.929, 12.309], [5.08, 1.998, 7.682], [7.5, 0.08, 12.124], [8.979, 4.396, 22.648], [5.533, 9.842, 20.404], [1.61, 1.808, 15.761], [3.727, 1.809, 23.753], [7.227, 1.81, 23.755], [5.967, 9.448, 16.951], [5.476, 5.758, 24.128], [1.911, 8.76, 18.916], [1.981, 9.893, 20.568], [5.999, 2.983, 16.752], [8.626, 5.812, 18.343], [7.513, 6.401, 20.079], [0.223, 8.533, 22.372], [8.98, 2.954, 24.177], [3.727, 8.532, 22.369], [5.276, 4.561, 20.416], [0.258, 2.337, 18.466], [3.731, 5.81, 22.17], [0.272, 7.52, 18.289], [8.29, 3.179, 16.713], [7.221, 8.531, 22.37], [8.972, 9.645, 22.655], [7.225, 5.812, 22.17], [8.973, 0.51, 24.128], [2.011, 4.658, 20.558], [0.178, 6.202, 20.068], [5.475, 9.648, 22.658], [7.232, 3.282, 22.362], [1.976, 2.952, 24.171], [0.11, 0.792, 19.948], [8.761, 2.056, 19.867], [5.089, 3.378, 18.801], [9.03, 4.681, 20.495], [0.228, 5.813, 22.168], [5.48, 4.398, 22.646], [5.476, 0.513, 24.134], [0.224, 7.055, 23.758], [5.458, 7.086, 20.166], [3.726, 7.056, 23.758], [3.633, 9.902, 18.591], [8.971, 8.2, 24.182], [7.291, 7.965, 18.678], [8.923, 7.56, 17.399], [1.936, 7.217, 20.298], [9.255, 3.714, 18.697], [0.226, 1.809, 23.752], [1.975, 5.756, 24.124], [3.73, 3.28, 22.36], [1.975, 0.51, 24.125], [0.223, 0.561, 22.168], [-0.061, 0.324, 15.129], [7.329, 0.705, 20.126], [7.222, 7.056, 23.759], [3.616, 7.41, 18.372], [1.93, 3.344, 19.011], [1.975, 9.644, 22.653], [5.269, 8.579, 18.794], [3.686, 6.032, 20.041], [1.429, 4.839, 15.133], [9.106, 7.316, 20.586], [1.91, 1.892, 20.396], [0.58, 10.159, 18.436], [3.733, 0.561, 22.171], [1.975, 8.199, 24.181], [3.672, 0.773, 20.046], [5.529, 1.855, 20.029], [7.223, 0.562, 22.171], [0.228, 3.282, 22.358], [5.472, 8.203, 24.187], [1.979, 4.396, 22.646], [8.976, 5.758, 24.126], [5.478, 2.956, 24.173], [8.181, 9.464, 16.628], [7.243, 0.352, 18.082], [10.322, 6.888, 12.974], [7.108, 3.768, 18.461], [9.787, 7.393, 15.554], [7.255, 6.628, 16.233], [7.133, 3.287, 17.199], [0.499, 4.814, 18.502], [0.772, 1.07, 15.457], [3.542, 4.7, 18.442], [0.531, 4.276, 14.645], [6.243, 1.374, 14.401], [3.523, 2.145, 18.488], [6.022, 5.34, 14.966], [7.12, 9.916, 17.205], [7.106, 6.067, 15.145], [8.958, 10.081, 20.519], [8.077, 0.429, 14.664], [5.193, 1.607, 14.073], [1.997, 6.188, 17.044], [-0.364, 3.709, 14.182]]}, "run_times": ["melt and quench of 2 cells with the learned potential PET-MAD, 64 runs (165 atoms): 2,186 to 5,695 s each on 4 vCPUs (AMD EPYC, Intel Xeon).", "r²SCAN relaxation, 126 runs (165 atoms): 220 to 1,682 s each on 16 vCPUs (AMD EPYC, Intel Xeon).", "HSE06 single point, 4 runs (165 atoms): 579 to 944 s each on 16 vCPUs (AMD EPYC, Intel Xeon)."]}